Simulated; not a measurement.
{"what": "The least recoil energy that knocks SiCl off a surface, as in sputtering and in the ion step of plasma atomic layer etching", "surface": "Si₀.₅Ge₀.₅(100)-(2×1), with one Cl on each dimer atom", "kick": "It's given to the group SiCl, led by its Si, 25° from the outward normal, towards one azimuth that was drawn at random from those with no atom straight ahead. All its atoms get the same velocity, whereas a real collision usually hits one. Of a recoil of the Si alone, only 44% would be the motion of the group as a whole, so its threshold could be quite different.", "series": "Other records change the material, its ending, the modifier, its coverage, the kicked atoms or the angle.", "method": "Born–Oppenheimer molecular dynamics in plane-wave PAW DFT, with r²SCAN in VASP, a cutoff of 400 eV and no dipole correction. It has a shifted 2×2 mesh, Gaussian smearing of 0.08 eV, whose free energy it follows, and the PAW files Cl, Ge, H and Si.", "search": "The kicked atoms are given one common velocity, and the rest start still, at 0 K. Velocity Verlet moves them on VASP's forces, with no thermostat and a time step that keeps each move under about 0.1 Å. As bonds stretch, the electrons are solved again from spin-polarised starts, and a lower state is taken. A trial near the threshold then goes back to about where that state became the lower. The energy that it still gains is added to the outward motion of the kicked atoms and their ligands. A trial ends once the leading atom has turned back, or has come clear, with whatever it carries, by 2.5 Å more than the covalent radii's sum and at least 4 Å, or by 0.8 Å less once it's over the whole slab and pulled by under 0.2 eV/Å. One that does neither in 1.6 ps or 700 steps, or that nears the slab's next image, counts as not leaving. One that is clear counts as leaving if it has energy to spare. That is its kinetic energy along the normal, less the binding that remains and the numerical drift of the total energy, of which a hot molecule, or one with atoms that weren't kicked, is charged only its rise's share. The binding comes from the slab and the fragment calculated apart, each neutral and as it stands. Kicks are tried until one that takes it off and one that doesn't lie within 6%. That assumes that a stronger kick never does less, which can fail where the atom runs into others or can take them with it. Where that seemed likely, a weaker kick was tried too.", "limits": "This is one site and one direction, and counts only the first flight. What leaves is taken to be neutral, and the electrons stay in their lowest state that was found. Their total spin is free to change, which a real flight may be too quick for, and would then cost more. There are no vibrations, which would spread the threshold, and no spin–orbit coupling, which would lower it for a heavy open-shell atom. It isn't the ion energy at which sputtering begins, since an ion passes on only part of its energy, and that has to be turned outwards.", "check_against_measurements": "Three thresholds in r²SCAN were checked against electron-beam damage. A threshold's largest part is the energy to free an atom, which was checked by 24 elements' cohesive energies, without zero-point or spin–orbit terms. In r²SCAN those are a mean of 0.36 eV (6%) off, and the differences between elements 0.51 eV (25%), of which 94% have the right sign. The three thresholds meet the marks that were set beforehand, and those differences miss theirs, of 20%. Neither check has a surface of this sort, so it's unchecked.", "slab": "Cl₈Ge₂₈H₁₆Si₂₈, over 122 Å². The slab was cut from the bulk crystal, with 7 atomic layers and an H-capped back. The lowest 2 layers and their H are held. The alloy is one random arrangement, with each layer half Ge and every dimer Si–Ge, whereas Ge gathers at a real face. Its lattice is r²SCAN+rVV10's, from our DFT code. Its free atoms were relaxed in r²SCAN in VASP, to a largest force of 0.04 eV/Å.", "threshold_in_r²SCAN": {"eV": 7.65, "between_eV": [7.442, 7.851], "found": "as the middle of those two kicks, to within 2.7%", "the_Si_leaves_just_above_it_as": "SiCl", "ratio_to_the_frozen_removal_energy": 1.36}, "the_kicked_atoms": {"about": "In r²SCAN, before the kick. Bonds are judged by distance, up to 1.25 times the covalent radii's sum, but none is counted between a compound's cations, and only one for an H on a non-metal. Bader's charges scatter by about 0.1 e between like atoms, and divide a bond between the host's own atoms unreliably.", "kicked_mass_Da": 63.5, "depth_of_the_Si_under_the_highest_atom_Å": 2.03, "bonds_to_the_rest_Å": {"Si–Ge": [2.38, 2.39, 2.46]}, "bonds_within_the_group_Å": {"Si–Cl": [2.04]}, "Bader_charges_e": {"the_kicked_Si": 1.02, "the_whole_group": 0.29, "mean_of_the_atoms_that_hold_it": {"Ge": -0.06}}, "the_slab's_gap_on_these_k_points_eV": 1.51}, "frozen_removal_energy": {"about": "The energy to take the kicked atoms far away with every atom frozen, theirs and the slab's, as single points on the r²SCAN structure. The slab and the free atoms are each neutral, and each the lowest that a few starting spins led to. The other methods start from r²SCAN's electronic states, and only rVV10 has long-range dispersion. Nothing relaxes, so it's more than a desorption energy.", "eV": {"r²SCAN": 5.61, "r²SCAN+rVV10": 5.88, "PBEsol": 5.48, "RPBE": 4.58, "HSE06": 5.65}, "the_methods": "agree that it costs energy", "spread_eV": 1.29, "spread_%_of_r²SCAN's": 23.0, "moments_in_r²SCAN_μB": {"free SiCl": 1, "the slab that is left": 1.0}}, "trials_in_r²SCAN": [{"kick_eV": 6.326, "outcome": "the Si turned back", "after_fs": 392, "steps_calculated": 107, "highest_rise_of_the_group's_centre_Å": 2.68, "gained_by_changes_of_spin_state_eV": 0.01, "drift_of_the_total_energy_%_of_the_kick": 2.9}, {"kick_eV": 7.442, "outcome": "SiCl₂ comes clear, but would fall back", "after_fs": 425, "steps_calculated": 127, "highest_rise_of_the_group's_centre_Å": 4.84, "binding_that_remains_eV": 0.06, "spare_eV": -0.04, "gained_by_changes_of_spin_state_eV": 0.06, "drift_of_the_total_energy_%_of_the_kick": 3.3}, {"kick_eV": 7.851, "outcome": "SiCl leaves", "after_fs": 265, "steps_calculated": 93, "highest_rise_of_the_group's_centre_Å": 5.43, "kinetic_energy_along_the_normal_eV": 0.57, "spare_eV": 0.36, "gained_by_changes_of_spin_state_eV": 0.06, "drift_of_the_total_energy_%_of_the_kick": 1.5}, {"kick_eV": 8.998, "outcome": "SiCl leaves", "after_fs": 178, "steps_calculated": 78, "highest_rise_of_the_group's_centre_Å": 5.17, "kinetic_energy_along_the_normal_eV": 1.75, "binding_that_remains_eV": 0.18, "spare_eV": 1.51, "gained_by_changes_of_spin_state_eV": 0.06, "drift_of_the_total_energy_%_of_the_kick": 0.9}], "the_slowest_flight_that_left": {"about": "In r²SCAN, after the kick of 7.851 eV. The rise, the kinetic energy and the pull are along the normal, for the centre of mass of the kicked atoms with any ligands that hung on them, less any that have broken away. Their moment is that within the PAW spheres, which hold only part of it.", "columns": ["fs", "rise_Å", "kinetic_energy_eV", "the_cell's_potential_energy_eV", "pull_back_eV_per_Å", "moment_μB"], "rows": [[12.3, 0.53, 5.5, 1.12, 3.24, 0.0], [26.2, 1.04, 3.56, 3.19, 3.94, 0.0], [43.06, 1.53, 2.19, 4.69, 1.55, 0.0], [63.68, 2.04, 1.83, 4.88, 0.67, 0.08], [86.32, 2.55, 1.54, 5.32, 0.49, 0.04], [109.57, 3.03, 1.29, 5.42, 0.49, 0.13], [135.42, 3.52, 1.05, 5.47, 0.5, 0.15], [165.8, 4.03, 0.82, 5.55, 0.37, 0.18], [200.35, 4.55, 0.67, 5.68, 0.19, 0.22], [235.75, 5.04, 0.61, 5.52, 0.11, 0.27]], "hardest_pull_eV_per_Å": 3.97, "at_a_rise_of_Å": 0.97, "as_SiCl_comes_clear": {"angle_from_the_normal_deg": 48, "kinetic_energy_of_its_sideways_motion_eV": 0.7, "kinetic_energy_of_its_rotation_and_vibration_eV": 0.22, "kinetic_energy_of_the_slab_eV": 0.62, "largest_move_of_an_atom_of_the_slab_Å": 0.55}}, "tests_of_the_method": {"The frozen removal energy in r²SCAN on a Γ-centred 3×3 mesh": {"eV": 5.61, "difference_eV": 0.0, "difference_%": -0.1}}, "structure": {"about": "In Å, with atoms counted from 0.", "cell": [[11.067, 0.0, 0.0], [0.0, 11.067, 0.0], [0.0, 0.0, 25.2]], "symbols": ["Si", "Si", "Ge", "Si", "Ge", "Si", "Ge", "Ge", "Ge", "Si", "Ge", "Si", "Si", "Si", "Ge", "Ge", "Si", "Ge", "Ge", "Si", "Ge", "Si", "Si", "Ge", "Si", "Ge", "Si", "Ge", "Si", "Ge", "Ge", "Si", "Ge", "Si", "Si", "Ge", "Si", "Ge", "Ge", "Si", "Ge", "Si", "Si", "Ge", "Ge", "Ge", "Si", "Si", "Si", "Ge", "Si", "Ge", "Si", "Ge", "Si", "Ge", "H", "H", "H", "H", "H", "H", "H", "H", "H", "H", "H", "H", "H", "H", "H", "H", "Cl", "Cl", "Cl", "Cl", "Cl", "Cl", "Cl", "Cl"], "positions": [[8.3, 5.533, 2.954], [0.0, 8.3, 2.954], [8.3, 0.0, 2.954], [0.0, 2.767, 2.954], [2.767, 5.533, 2.954], [5.533, 8.3, 2.954], [2.767, 0.0, 2.954], [5.533, 2.767, 2.954], [9.683, 4.15, 4.337], [1.383, 6.917, 4.337], [9.683, 9.683, 4.337], [1.383, 1.383, 4.337], [4.15, 4.15, 4.337], [6.917, 6.917, 4.337], [4.15, 9.683, 4.337], [6.917, 1.383, 4.337], [0.048, 5.514, 5.697], [2.753, 8.28, 5.735], [0.002, 0.044, 5.757], [2.724, 2.806, 5.667], [5.536, 5.533, 5.717], [8.258, 8.3, 5.681], [5.546, 11.048, 5.709], [8.331, 2.743, 5.78], [1.365, 4.125, 7.12], [4.163, 6.923, 7.209], [1.401, 9.703, 7.06], [4.114, 1.383, 6.987], [6.938, 4.165, 7.062], [9.659, 6.897, 6.987], [6.904, 9.665, 7.156], [9.715, 1.402, 7.216], [2.729, 5.492, 8.589], [5.537, 8.306, 8.631], [2.768, 11.055, 8.376], [5.537, 2.774, 8.367], [8.278, 5.54, 8.375], [11.054, 8.321, 8.365], [8.338, 11.06, 8.613], [0.035, 2.765, 8.564], [4.219, 4.099, 9.932], [6.969, 6.846, 9.847], [4.104, 9.768, 9.846], [6.834, 1.415, 9.926], [9.654, 4.227, 9.862], [1.295, 6.963, 9.918], [9.774, 9.629, 9.896], [1.434, 1.296, 9.824], [6.038, 5.096, 11.123], [8.815, 7.779, 11.086], [5.014, 0.444, 11.127], [7.759, 3.326, 11.128], [10.549, 6.035, 11.148], [2.246, 8.88, 11.09], [0.48, 10.609, 11.078], [3.271, 2.182, 11.109], [7.489, 4.716, 2.039], [9.122, 6.337, 2.039], [0.82, 9.111, 2.042], [10.248, 7.492, 2.04], [7.464, 10.232, 2.009], [9.13, 0.837, 2.006], [10.255, 1.961, 2.027], [0.814, 3.578, 2.035], [3.593, 6.368, 2.0], [1.926, 4.693, 2.019], [6.348, 9.117, 2.04], [4.722, 7.494, 2.027], [1.931, 10.231, 2.012], [3.596, 0.844, 2.008], [6.37, 3.603, 2.013], [4.704, 1.918, 2.013], [5.554, 5.623, 13.038], [8.259, 8.315, 13.113], [5.497, 11.002, 13.046], [8.271, 2.845, 13.179], [11.012, 5.539, 13.074], [2.754, 8.396, 13.142], [11.05, 0.068, 12.993], [2.718, 2.684, 13.144]], "held_atoms": [0, 1, 2, 3, 4, 5, 6, 7, 8, 9, 10, 11, 12, 13, 14, 15, 56, 57, 58, 59, 60, 61, 62, 63, 64, 65, 66, 67, 68, 69, 70, 71], "kicked_atoms": [52, 76], "direction_of_the_kick": [0.103, -0.41, 0.906], "moves_of_over_0.2_Å_by_the_end_of_the_trial_at_7.851_eV": {"Si 42": [-0.07, -0.08, 0.21], "Ge 43": [0.16, 0.11, 0.29], "Ge 44": [0.3, 0.21, -0.13], "Ge 45": [-0.36, -0.42, 0.04], "Si 48": [0.15, -0.05, 0.13], "Ge 49": [-0.21, 0.23, 0.19], "Si 50": [0.01, 0.01, 0.2], "Ge 51": [0.4, 0.19, 0.18], "Si 52": [0.25, -3.8, 5.25], "Ge 53": [-0.17, -0.3, 0.18], "Cl 73": [-0.34, 0.41, 0.14], "Cl 74": [-0.15, 0.2, 0.28], "Cl 75": [0.24, 0.42, 0.24], "Cl 76": [-0.22, -3.6, 5.57], "Cl 77": [-0.11, 0.02, 0.25], "Cl 79": [-0.2, 0.16, -0.05]}}, "run_times": ["r²SCAN relaxation in VASP (80 atoms): 343 s on 32 vCPUs (AMD EPYC).", "single point in VASP (r²SCAN), 8 runs (77 to 80 atoms): 155 to 1,063 s each on 32 vCPUs (AMD EPYC, Intel Xeon).", "single points of a free atom or molecule in VASP, in several spin states (r²SCAN), 5 runs (2 to 3 atoms): 42 to 70 s each on 16 vCPUs (AMD EPYC, Intel Xeon).", "a leg of a r²SCAN trajectory in VASP, 17 runs (80 atoms): 394 to 5,263 s each on 32 vCPUs (AMD EPYC, Intel Xeon).", "single points in VASP (r²SCAN, r²SCAN+rVV10, PBEsol, RPBE), 2 runs (78 to 80 atoms): 172 to 465 s each on 32 vCPUs (AMD EPYC).", "single points of a free atom or molecule in VASP, in several spin states (r²SCAN, r²SCAN+rVV10, PBEsol, RPBE) (2 atoms): 86 s on 16 vCPUs (AMD EPYC).", "r²SCAN single point in VASP, with Bader's charges by critic2 (80 atoms): 169 s on 32 vCPUs (AMD EPYC).", "single points in VASP (r²SCAN, HSE06), 2 runs (78 to 80 atoms): 999 to 2,635 s each on 32 vCPUs (AMD EPYC).", "single points of a free atom or molecule in VASP, in several spin states (r²SCAN, HSE06) (2 atoms): 88 s on 16 vCPUs (AMD EPYC)."]}